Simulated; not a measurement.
{"formula": "SrAs3", "space_group": "C2/m", "property": "spin–orbit splittings at the band edges", "method": {"name": "r²SCAN with spin–orbit coupling", "program": "dft", "known_error": "In our tests on 11 semiconductors with no atom heavier than tellurium, r²SCAN's split-off energies were typically 5% under the measured ones (in Carrier and Wei, arXiv:cond-mat/0403409), while its gaps are usually too narrow, and its spin splittings have had only one test against measurement (Sakano et al., arXiv:1205.3005)."}, "notes": ["The bands, and so the gap, were made self-consistent with spin–orbit coupling, with no atom moved.", "The crystal has an inversion, which with time reversal keeps every level twofold, so no band's spins are split.", "Coordinates of k are in the reciprocal axes of the conventional cell.", "The remaining notes are on the crystal's structure and ground state.", "A crystal with this formula and space group has been made, but this one began from another, predicted structure, and needn't have the same arrangement of atoms."], "caution": "The crystal's structure or ground state is in some doubt; see the notes after the results.", "values": {"r²SCAN_gap_without_the_coupling_eV": 0.16, "r²SCAN_gap_with_the_coupling_eV": 0.15, "valence_top_at": "near k = (0.17, 0, 0)", "conduction_bottom_at": "near k = (0.98, 0, −0.34)", "valence_spin_splitting_meV": 0, "valence_spin_splitting_coefficient_α_eV_Å": 0, "conduction_spin_splitting_meV": 0, "conduction_spin_splitting_coefficient_α_eV_Å": 0}, "structure": {"cell": {"a": 11.94, "b": 7.803, "c": 8.893, "beta": 102.6}, "sites": [["Sr", "4i", 0.0354, 0, 0.2416], ["Sr", "4i", 0.2931, 0, 0.7297], ["As", "4i", 0.3138, 0, 0.3356], ["As", "4i", 0.4289, 0, 0.1385], ["As", "8j", 0.1041, 0.2517, 0.518], ["As", "8j", 0.1466, 0.2364, 0.9944]], "relaxed_in": "r²SCAN+rVV10", "starting_structure": "a guess, made by putting other elements into another crystal's structure, and relaxing or resizing it with learned potentials"}, "ground_state": {"method": "r²SCAN+rVV10", "program": "dft", "energy_above_hull_meV_per_atom": 19, "magnetic_order": "none"}, "notes_on_the_results": {"notes": ["Without the coupling, neither edge is a threefold level that lies clear of the other bands, so no split-off energy is given.", "The remaining notes are on the crystal's structure and ground state.", "The crystal lies 19 meV per atom above another structure of this formula, one from the Materials Project in space group C2/m too but with its atoms arranged differently.", "In r²SCAN+rVV10, a gap as narrow as this crystal's is often half the real one, or less."]}, "run_times": {"this_property": ["r²SCAN single point (16 atoms, 24 k-points): 12 s on 4 vCPUs (AMD EPYC).", "r²SCAN single point (16 atoms, 128 k-points): 13 s on 16 vCPUs (AMD EPYC).", "r²SCAN single point with band energies, 5 runs (16 atoms, 72 k-points): from 9 s (bands at 10 k-points) to 19 s (bands at 86 k-points) on 16 vCPUs (AMD EPYC), summing to 65 s.", "r²SCAN+SOC single point with band energies (16 atoms, 36 k-points, with a search for the band edges over many further k-points): 29 s on 16 vCPUs (AMD EPYC).", "Together these used 29 vCPU-minutes."]}}